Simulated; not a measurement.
{"fragment": "CH3OH", "formula": "CH4O", "covered_by": "(MeCp)*, 3 in the cell, or 1.6 a nm²", "abbreviations": {"MeCp": "methylcyclopentadienyl, C6H7"}, "face": "Ir(211)", "about": "Part of a network of reactions for the thermal atomic layer deposition of Ir on itself. The slab was cut from the crystal at rev-vdW-DF2's lattice (a = 3.859 Å), and is 8.5 Å thick, with its lowest 50% of atoms held. It has (111) terraces three atoms wide, between (100) steps. In rev-vdW-DF2's tests of this slab with Cl, CO and an adatom, a finer k-mesh than the energies' moved an energy of adsorption by up to 0.008 eV (0.4%), a wider cell (where the site was the same) by 0.009 eV (0.5%), and more held layers by 0.02 eV (1.2%), where the percentages are of those energies' mean size.", "method": "Plane-wave PAW DFT in our DFT code. rev-vdW-DF2 made the structures and vibrations, from starts that learned potentials proposed, and r²SCAN+rVV10, optB88-vdW and RPBE are single points on those structures. optB88-vdW is close kin to rev-vdW-DF2, so their agreement shows little. RPBE has no dispersion, so it binds large fragments too weakly, to the slab and to each other. A star marks what is adsorbed. Energies are electronic, with no zero-point energy unless they say so. PET-MAD ran with D3 dispersion. The slab is Ir120, with its lowest 60 atoms held, in a cell of 1.82 nm² by 25 Å, with a dipole correction. Its k-mesh is 2×2 shifted for structures and 2×2 shifted for energies, which are extrapolated from a Gaussian smearing of 0.2 eV. Each energy had a search for lower electronic states. rev-vdW-DF2's also tested for a magnet, and the other methods have spin only where it found one. In a bond or a structure the slab's atoms are marked (s) and the layer's (l), and z is from the slab's highest atom under the layer alone. Atoms count as bonded within 1.22 times the sum of their covalent radii plus 0.1 Å, and hollows of different stacking aren't told apart. Wavenumbers are with the slab held still, so by the reduced mass the stretch of a bond to one of its atoms is too low, by up to about half where that atom is much the lighter. The layer is held still too, so the stretch of a heavy atom's bond to one of its light atoms can be several times too low. The layer's copies are spectators, and whatever the equation names is added to them. Every structure has that same count, which stay whole on the slab but are arranged anew, and its energy is taken against the layer alone, as its own search arranged it, which needn't be the lowest way. What is added can squeeze the spectators into the rest of a small cell, which can cost more than on a wide face at this coverage. Only a metal atom that is added, bare or in a complex, may bond to spectators, and not if one of its ligands is their like. Any other bond to one counts as another species, and so as another step. Whether such a layer would form, or last at a process's temperature, isn't tested here.", "the_layer_alone_in_rev-vdW-DF2": {"copies_by_their_bonds": {"C to 1 Ir (×5)": 2, "C to 1 Ir (×4)": 1}}, "known_errors": ["Against 9 binding energies of H, O and small molecules on Ru, Rh and Ir, derived from measurements, the mean absolute error was 0.33 eV (29% of the mean size) in rev-vdW-DF2, 0.49 (43%) in r²SCAN+rVV10, 0.33 (29%) in optB88-vdW and 0.29 (25%) in RPBE. In rev-vdW-DF2, all of them were too strong. RPBE's error is mostly that of NH₃ and two alkanes, which it binds too weakly or not at all. In rev-vdW-DF2, 7 differences between them of over 0.2 eV (0.61 on average) were 25% off, and 100% had the right sign. So rev-vdW-DF2 missed our pass mark (0.2 eV and 25%, with differences under 50% off and 85% right in sign). Trends between faces are barely tested. No measured case had a halogen, a precursor or a large ligand, or was on Mo or a compound.", "That check is of clean faces. Among spectators only two values were checked, water's binding among O on Ru and CO's barrier to burning among O on Rh (with 0.44 of a layer, against the measured 0.5), and the mean absolute error was 0.18 eV (20% of the mean size) in rev-vdW-DF2, 0.33 (37%) in r²SCAN+rVV10, 0.18 (21%) in optB88-vdW and 0.27 (30%) in RPBE. These are too few for a pass.", "A lower arrangement may exist. A fragment that is no step's reactant has seldom had such a start.", "Of 161 random states and tops on covered faces, a search twice as long from another seed found one lower by over 0.1 eV for 29 (18%), by 1.12 eV at most, and only a higher one for 25. It found one for 1 of the 2 that had none.", "In 14 random cases with no spin in the narrower cells, VASP's r²SCAN+rVV10 gave the saddles' heights over their two ends within 0.008 eV of this program's on average (1.0% of their mean size), and 0.04 eV at worst."], "search": "The learned potential PET-MAD relaxed 66 starts, and then 32 changes to the lowest. Another learned potential relaxed the lowest again. DFT relaxed 4 of the proposed structures.", "reaction": "CH3OH(g) → CH3OH*", "its_energy_eV": {"covered": {"rev-vdW-DF2": -0.79, "r²SCAN+rVV10": -0.97, "optB88-vdW": -0.83, "RPBE": -0.07, "range": "0.90 eV, 135% of their mean size (0.18 eV without RPBE)", "signs": "agree"}, "clean": {"rev-vdW-DF2": -0.92, "r²SCAN+rVV10": -1.11, "optB88-vdW": -0.93, "RPBE": -0.27}}, "rise_from_the_clean_face_eV": {"rev-vdW-DF2": 0.12, "r²SCAN+rVV10": 0.14, "optB88-vdW": 0.11, "RPBE": 0.2, "range": "0.09 eV, 63% of their mean size (0.03 eV without RPBE)", "signs": "agree"}, "in_rev-vdW-DF2": {"bonded": "O to 1 Ir", "bonded_on_the_clean_face": "O to 1 Ir", "bonds_to_the_slab_Å": {"O5–Ir(s)": [2.27]}, "own_bonds_Å": {"C1–H2": 1.1, "C1–H3": 1.1, "C1–H4": 1.1, "C1–O5": 1.45, "O5–H6": 0.99}, "bader_charge_e": 0.04, "bader_charges_e": {"C1": 0.43, "H2": 0.03, "H3": 0.01, "H4": 0.05, "O5": -1.04, "H6": 0.56}, "work_function_eV": {"the_layer_alone": 4.12, "with_it": 3.95}, "wavenumbers_cm-1": "70 87 113 167 179 261 620 949 1059 1129 1310 1406 1423 1434 2916 2989 3049 3278", "to_the_nearest_spectators_Å": ["O5–H(l) 2.73", "H3–H(l) 2.73", "H4–H(l) 4.01"], "structure_Å": "C1 0.00 0.00 2.36; H2 -0.94 0.31 2.83; H3 0.77 -0.17 3.13; H4 0.33 0.77 1.65; O5 -0.26 -1.25 1.68; H6 0.53 -1.48 1.13; Ir(s) -1.73 -1.29 -0.05; H(l) -0.23 -3.84 2.55; H(l) 3.37 -0.28 2.34; H(l) 2.35 4.21 2.11"}, "notes": ["Some of the clean face's values are from a cell of another width."], "run_times": ["a search for a fragment's layers with the learned potential PET-MAD (224 atoms): 5,634 s on 16 vCPUs (AMD EPYC).", "anneals by molecular dynamics, and relaxations with a learned potential, and not DFT (159 atoms): 67 s on one shared H100.", "relaxations with a learned potential, and not DFT, 2 runs (159 to 165 atoms): 1 to 2 s each on one shared H100.", "rev-vdW-DF2 relaxation of a slab in our DFT code, 8 runs (159 to 165 atoms): 396 to 1,562 s each on 16 vCPUs (AMD EPYC, Intel Xeon).", "rev-vdW-DF2 single point on a slab in our DFT code, with a search for lower electronic states, 4 runs (159 to 165 atoms): 77 to 639 s each on 16 vCPUs (AMD EPYC, Intel Xeon).", "a search for a fragment's poses with the learned potential PET-MAD (126 atoms): 439 s on 16 vCPUs (AMD EPYC).", "a search for a fragment's poses among spectators with the learned potential PET-MAD (165 atoms): 688 s on 16 vCPUs (AMD EPYC).", "r²SCAN+rVV10 single point on a slab in our DFT code, with a search for lower electronic states, 2 runs (159 to 165 atoms): 339 to 423 s each on 16 vCPUs (AMD EPYC, Intel Xeon).", "optB88-vdW single point on a slab in our DFT code, with a search for lower electronic states, 2 runs (159 to 165 atoms): 123 to 210 s each on 16 vCPUs (Intel Xeon).", "RPBE single point on a slab in our DFT code, with a search for lower electronic states, 2 runs (159 to 165 atoms): 82 to 109 s each on 16 vCPUs (AMD EPYC, Intel Xeon).", "rev-vdW-DF2 force constants of an adsorbate by finite differences in our DFT code (165 atoms): 2,157 s on 16 vCPUs (Intel Xeon)."]}